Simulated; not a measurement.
{"material": "amorphous Si₀.₇Ge₀.₃O₂ on GaN", "family": "amorphous insulators on GaN and silicon carbide", "design": {"channel": "GaN", "host": "Si", "guest": "Ge", "share": 0.3, "nitrogen": 0}, "what": "one periodic stack of amorphous Si₀.₇Ge₀.₃O₂ and GaN(0001), with two interfaces", "formula": "Ga120Ge12H18N120O89Si28", "method": "Quenched from the melt with the learned potential PET-MAD, and partly relaxed in r²SCAN with the channel's inner planes held. The barriers use this stack's line-up, HSE06 edges for the channel, and dielectric-dependent PBE0 edges for the vibrating glass. The channel is two mirrored halves, whose backs are capped with hydrogen and face each other across a gap.", "check_against_measurements": {"summary": "Barriers for holes were compared with 18 photoemission values from three groups, mostly of simple oxides on GaN. A change of insulator within one group's values was 0.63 eV off, against 1.03 eV for predicting no change, but among the metal oxides alone it was hardly better than predicting no change. Barriers for electrons failed the same check (1.6 eV off, no better than no change), and oxynitrides, the interface's own dipole and the other properties are unchecked.", "properties": {"barrier for holes": {"bar": "missed, with an error in a change of 0.63 eV, where 0.5 was allowed and predicting no change gives 1.03", "least_change_taken_as_resolved": "0.65 eV"}}, "failed": {"barrier for electrons": "an error in a change of 1.63 eV, against a bar of 0.50 and 1.60 for predicting no change"}}, "known_limit": "Against 12 measured cases on GaN and SiC, ten of this method's conduction edges were within about 0.8 eV, as often high as low. MgO's was about 3 eV too low, and that of an oxide of Al and Ti 1.5 eV too high. So a change in the barrier for electrons between insulators was no better than predicting none.", "caveats": ["By our own rule, a cell is partly crystallised if its cations' strongest Bragg peak is over half a perfect crystal's. Glassy ones have 0.15 to 0.4 of it, and some lie between.", "The hybrid's gaps of these glasses can miss those of real films by about 2 eV either way. Silica's is 9.9 eV against a measured 8.9 (Afanas'ev and Stesmans, 2000), and MgO's barriers on GaN are 2.3 eV for holes and 0.1 for electrons, against a measured 1.2 and 2.8 (Supardan and colleagues, 2019)."], "against_photoemission": "This very pair wasn't compared. In the check's SiO₂ on GaN, the barrier for holes is within 0.1 eV of the median of 2 series of measurements (whose values span 1.2 eV). This design may miss by another amount.", "quench_ps": 13.8, "partly_crystallised": false, "strongest_bragg_peak_of_the_cations": 0.204, "barriers_ev": {"electrons": 0.694, "holes": 4.307}, "r2scan_gap_at_one_k_point_ev": 1.579, "largest_force_left_ev_angstrom": 0.11, "structure_from_learned_potential": {"lattice_angstrom": [[9.567, 5.524, 0.0], [-9.567, 5.524, 0.0], [0.0, 0.0, 47.729]], "sites_fractional": [["Ga", 0.9905, 0.4935, 0.5879], ["Ga", 0.1612, 0.8314, 0.5864], ["Ga", 0.0, 0.0047, 0.5861], ["Ga", 0.1747, 0.3394, 0.5853], ["Ga", 0.3342, 0.6677, 0.5858], ["Ga", 0.3298, 0.1604, 0.5879], ["Ga", 0.5091, 0.5026, 0.5894], ["Ga", 0.6671, 0.8393, 0.5878], ["Ga", 0.499, 0.0031, 0.5892], ["Ga", 0.6784, 0.3457, 0.5897], ["Ga", 0.8413, 0.6737, 0.5874], ["Ga", 0.8391, 0.1836, 0.5889], ["N", 0.163, 0.6643, 0.5755], ["N", 0.3309, 0.9946, 0.5737], ["N", 0.169, 0.1696, 0.5741], ["N", 0.342, 0.5067, 0.5733], ["N", 0.4981, 0.836, 0.5749], ["N", 0.4974, 0.3303, 0.5756], ["N", 0.6725, 0.6734, 0.5758], ["N", 0.8323, 0.0086, 0.5749], ["N", 0.6627, 0.1669, 0.5751], ["N", 0.8376, 0.5107, 0.5724], ["N", 0.0049, 0.8428, 0.5724], ["N", 0.0093, 0.3384, 0.5731], ["Ga", 0.1652, 0.6656, 0.5337], ["Ga", 0.3334, 0.9994, 0.5334], ["Ga", 0.1673, 0.1668, 0.5333], ["Ga", 0.3349, 0.5007, 0.533], ["Ga", 0.5, 0.8345, 0.5336], ["Ga", 0.4999, 0.3329, 0.5345], ["Ga", 0.6675, 0.6672, 0.5342], ["Ga", 0.8331, 0.0018, 0.5339], ["Ga", 0.666, 0.1669, 0.5343], ["Ga", 0.8335, 0.5009, 0.5329], ["Ga", 0.0004, 0.8342, 0.5325], ["Ga", 0.0006, 0.3336, 0.5331], ["N", 0.0, 0.5, 0.52], ["N", 0.1667, 0.8333, 0.52], ["N", 0.0, 0.0, 0.52], ["N", 0.1667, 0.3333, 0.52], ["N", 0.3333, 0.6667, 0.52], ["N", 0.3333, 0.1667, 0.52], ["N", 0.5, 0.5, 0.52], ["N", 0.6667, 0.8333, 0.52], ["N", 0.5, 0.0, 0.52], ["N", 0.6667, 0.3333, 0.52], ["N", 0.8333, 0.6667, 0.52], ["N", 0.8333, 0.1667, 0.52], ["Ga", 0.0, 0.5, 0.479], ["Ga", 0.1667, 0.8333, 0.479], ["Ga", 0.0, 0.0, 0.479], ["Ga", 0.1667, 0.3333, 0.479], ["Ga", 0.3333, 0.6667, 0.479], ["Ga", 0.3333, 0.1667, 0.479], ["Ga", 0.5, 0.5, 0.479], ["Ga", 0.6667, 0.8333, 0.479], ["Ga", 0.5, 0.0, 0.479], ["Ga", 0.6667, 0.3333, 0.479], ["Ga", 0.8333, 0.6667, 0.479], ["Ga", 0.8333, 0.1667, 0.479], ["N", 0.1667, 0.6667, 0.4656], ["N", 0.3333, 1.0, 0.4656], ["N", 0.1667, 0.1667, 0.4656], ["N", 0.3333, 0.5, 0.4656], ["N", 0.5, 0.8333, 0.4656], ["N", 0.5, 0.3333, 0.4656], ["N", 0.6667, 0.6667, 0.4656], ["N", 0.8333, 1.0, 0.4656], ["N", 0.6667, 0.1667, 0.4656], ["N", 0.8333, 0.5, 0.4656], ["N", 0.0, 0.8333, 0.4656], ["N", 1.0, 0.3333, 0.4656], ["Ga", 0.1667, 0.6667, 0.4246], ["Ga", 0.3333, 1.0, 0.4246], ["Ga", 0.1667, 0.1667, 0.4246], ["Ga", 0.3333, 0.5, 0.4246], ["Ga", 0.5, 0.8333, 0.4246], ["Ga", 0.5, 0.3333, 0.4246], ["Ga", 0.6667, 0.6667, 0.4246], ["Ga", 0.8333, 1.0, 0.4246], ["Ga", 0.6667, 0.1667, 0.4246], ["Ga", 0.8333, 0.5, 0.4246], ["Ga", 0.0, 0.8333, 0.4246], ["Ga", 1.0, 0.3333, 0.4246], ["N", 0.0, 0.5, 0.4112], ["N", 0.1667, 0.8333, 0.4112], ["N", 0.0, 0.0, 0.4112], ["N", 0.1667, 0.3333, 0.4112], ["N", 0.3333, 0.6667, 0.4112], ["N", 0.3333, 0.1667, 0.4112], ["N", 0.5, 0.5, 0.4112], ["N", 0.6667, 0.8333, 0.4112], ["N", 0.5, 0.0, 0.4112], ["N", 0.6667, 0.3333, 0.4112], ["N", 0.8333, 0.6667, 0.4112], ["N", 0.8333, 0.1667, 0.4112], ["Ga", 0.0, 0.5, 0.3702], ["Ga", 0.1667, 0.8333, 0.3702], ["Ga", 0.0, 0.0, 0.3702], ["Ga", 0.1667, 0.3333, 0.3702], ["Ga", 0.3333, 0.6667, 0.3702], ["Ga", 0.3333, 0.1667, 0.3702], ["Ga", 0.5, 0.5, 0.3702], ["Ga", 0.6667, 0.8333, 0.3702], ["Ga", 0.5, 0.0, 0.3702], ["Ga", 0.6667, 0.3333, 0.3702], ["Ga", 0.8333, 0.6667, 0.3702], ["Ga", 0.8333, 0.1667, 0.3702], ["N", 0.1667, 0.6667, 0.3568], ["N", 0.3333, 1.0, 0.3568], ["N", 0.1667, 0.1667, 0.3568], ["N", 0.3333, 0.5, 0.3568], ["N", 0.5, 0.8333, 0.3568], ["N", 0.5, 0.3333, 0.3568], ["N", 0.6667, 0.6667, 0.3568], ["N", 0.8333, 1.0, 0.3568], ["N", 0.6667, 0.1667, 0.3568], ["N", 0.8333, 0.5, 0.3568], ["N", 0.0, 0.8333, 0.3568], ["N", 1.0, 0.3333, 0.3568], ["H", 0.3333, 1.0, 0.3354], ["H", 0.1667, 0.1667, 0.3354], ["H", 0.3333, 0.5, 0.3354], ["H", 0.5, 0.8333, 0.3354], ["H", 0.6667, 0.6667, 0.3354], ["H", 0.6667, 0.1667, 0.3354], ["H", 0.8333, 0.5, 0.3354], ["H", 0.0, 0.8333, 0.3354], ["H", 1.0, 0.3333, 0.3354], ["Ga", 0.0003, 0.4934, 0.9989], ["Ga", 0.1718, 0.8363, 0.9999], ["Ga", 0.9997, 0.9928, 0.9996], ["Ga", 0.1661, 0.3276, 0.9997], ["Ga", 0.3326, 0.663, 0.0016], ["Ga", 0.342, 0.1666, 0.9978], ["Ga", 0.5016, 0.4982, 0.9989], ["Ga", 0.6669, 0.834, 0.0016], ["Ga", 0.4926, 0.9821, 1.0], ["Ga", 0.6727, 0.3271, 0.9964], ["Ga", 0.8355, 0.6649, 1.0], ["Ga", 0.8342, 0.1584, 0.0006], ["N", 0.1636, 0.6629, 0.0125], ["N", 0.3368, 0.0023, 0.0141], ["N", 0.1697, 0.1604, 0.0116], ["N", 0.3327, 0.4952, 0.0141], ["N", 0.4986, 0.8237, 0.0158], ["N", 0.5088, 0.3342, 0.0119], ["N", 0.6669, 0.6654, 0.0128], ["N", 0.8378, 0.9976, 0.0148], ["N", 0.6623, 0.155, 0.0118], ["N", 0.834, 0.4959, 0.0124], ["N", 0.9994, 0.8298, 0.0145], ["N", 0.0, 0.327, 0.0139], ["Ga", 0.1656, 0.6662, 0.0538], ["Ga", 0.3337, 0.0008, 0.0542], ["Ga", 0.1673, 0.1653, 0.0533], ["Ga", 0.3336, 0.4993, 0.0543], ["Ga", 0.4999, 0.8325, 0.0554], ["Ga", 0.5018, 0.3335, 0.0531], ["Ga", 0.6665, 0.6663, 0.0538], ["Ga", 0.8345, 0.0002, 0.0548], ["Ga", 0.6656, 0.1652, 0.0533], ["Ga", 0.8332, 0.4992, 0.0534], ["Ga", 0.9996, 0.8331, 0.0544], ["Ga", 0.0005, 0.3328, 0.0542], ["N", 0.0, 0.5, 0.0678], ["N", 0.1667, 0.8333, 0.0678], ["N", 0.0, 0.0, 0.0678], ["N", 0.1667, 0.3333, 0.0678], ["N", 0.3333, 0.6667, 0.0678], ["N", 0.3333, 0.1667, 0.0678], ["N", 0.5, 0.5, 0.0678], ["N", 0.6667, 0.8333, 0.0678], ["N", 0.5, 0.0, 0.0678], ["N", 0.6667, 0.3333, 0.0678], ["N", 0.8333, 0.6667, 0.0678], ["N", 0.8333, 0.1667, 0.0678], ["Ga", 0.0, 0.5, 0.1088], ["Ga", 0.1667, 0.8333, 0.1088], ["Ga", 0.0, 0.0, 0.1088], ["Ga", 0.1667, 0.3333, 0.1088], ["Ga", 0.3333, 0.6667, 0.1088], ["Ga", 0.3333, 0.1667, 0.1088], ["Ga", 0.5, 0.5, 0.1088], ["Ga", 0.6667, 0.8333, 0.1088], ["Ga", 0.5, 0.0, 0.1088], ["Ga", 0.6667, 0.3333, 0.1088], ["Ga", 0.8333, 0.6667, 0.1088], ["Ga", 0.8333, 0.1667, 0.1088], ["N", 0.1667, 0.6667, 0.1222], ["N", 0.3333, 1.0, 0.1222], ["N", 0.1667, 0.1667, 0.1222], ["N", 0.3333, 0.5, 0.1222], ["N", 0.5, 0.8333, 0.1222], ["N", 0.5, 0.3333, 0.1222], ["N", 0.6667, 0.6667, 0.1222], ["N", 0.8333, 1.0, 0.1222], ["N", 0.6667, 0.1667, 0.1222], ["N", 0.8333, 0.5, 0.1222], ["N", 0.0, 0.8333, 0.1222], ["N", 1.0, 0.3333, 0.1222], ["Ga", 0.1667, 0.6667, 0.1632], ["Ga", 0.3333, 1.0, 0.1632], ["Ga", 0.1667, 0.1667, 0.1632], ["Ga", 0.3333, 0.5, 0.1632], ["Ga", 0.5, 0.8333, 0.1632], ["Ga", 0.5, 0.3333, 0.1632], ["Ga", 0.6667, 0.6667, 0.1632], ["Ga", 0.8333, 1.0, 0.1632], ["Ga", 0.6667, 0.1667, 0.1632], ["Ga", 0.8333, 0.5, 0.1632], ["Ga", 0.0, 0.8333, 0.1632], ["Ga", 1.0, 0.3333, 0.1632], ["N", 0.0, 0.5, 0.1767], ["N", 0.1667, 0.8333, 0.1767], ["N", 0.0, 0.0, 0.1767], ["N", 0.1667, 0.3333, 0.1767], ["N", 0.3333, 0.6667, 0.1767], ["N", 0.3333, 0.1667, 0.1767], ["N", 0.5, 0.5, 0.1767], ["N", 0.6667, 0.8333, 0.1767], ["N", 0.5, 0.0, 0.1767], ["N", 0.6667, 0.3333, 0.1767], ["N", 0.8333, 0.6667, 0.1767], ["N", 0.8333, 0.1667, 0.1767], ["Ga", 0.0, 0.5, 0.2177], ["Ga", 0.1667, 0.8333, 0.2177], ["Ga", 0.0, 0.0, 0.2177], ["Ga", 0.1667, 0.3333, 0.2177], ["Ga", 0.3333, 0.6667, 0.2177], ["Ga", 0.3333, 0.1667, 0.2177], ["Ga", 0.5, 0.5, 0.2177], ["Ga", 0.6667, 0.8333, 0.2177], ["Ga", 0.5, 0.0, 0.2177], ["Ga", 0.6667, 0.3333, 0.2177], ["Ga", 0.8333, 0.6667, 0.2177], ["Ga", 0.8333, 0.1667, 0.2177], ["N", 0.1667, 0.6667, 0.2311], ["N", 0.3333, 1.0, 0.2311], ["N", 0.1667, 0.1667, 0.2311], ["N", 0.3333, 0.5, 0.2311], ["N", 0.5, 0.8333, 0.2311], ["N", 0.5, 0.3333, 0.2311], ["N", 0.6667, 0.6667, 0.2311], ["N", 0.8333, 1.0, 0.2311], ["N", 0.6667, 0.1667, 0.2311], ["N", 0.8333, 0.5, 0.2311], ["N", 0.0, 0.8333, 0.2311], ["N", 1.0, 0.3333, 0.2311], ["H", 0.3333, 1.0, 0.2524], ["H", 0.1667, 0.1667, 0.2524], ["H", 0.3333, 0.5, 0.2524], ["H", 0.5, 0.8333, 0.2524], ["H", 0.6667, 0.6667, 0.2524], ["H", 0.6667, 0.1667, 0.2524], ["H", 0.8333, 0.5, 0.2524], ["H", 0.0, 0.8333, 0.2524], ["H", 1.0, 0.3333, 0.2524], ["O", 0.6, 0.586, 0.7856], ["O", 0.8328, 0.5339, 0.7643], ["O", 0.1053, 0.4422, 0.882], ["Si", 0.2016, 0.026, 0.8406], ["Si", 0.329, 0.469, 0.9497], ["Ge", 0.5739, 0.9808, 0.9129], ["Si", 0.9775, 0.102, 0.8515], ["O", 0.4613, 0.8003, 0.9166], ["O", 0.7422, 0.4814, 0.7147], ["O", 0.6661, 0.4501, 0.6201], ["Si", 0.7247, 0.9773, 0.6971], ["Ge", 0.4715, 0.1274, 0.8751], ["O", 0.8051, 0.9682, 0.724], ["Ge", 0.8058, 0.0983, 0.8071], ["O", 0.5614, 0.3999, 0.6746], ["O", 0.9812, 0.9901, 0.6245], ["O", 0.0369, 0.0691, 0.7558], ["Si", 0.3289, 0.9901, 0.6393], ["Ge", 0.9023, 0.7051, 0.7757], ["O", 0.3148, 0.4839, 0.671], ["O", 0.4919, 0.4627, 0.722], ["O", 0.7972, 0.0239, 0.7756], ["O", 0.3407, 0.4408, 0.8207], ["O", 0.9467, 0.1735, 0.8776], ["O", 0.3406, 0.8512, 0.7815], ["Si", 0.4194, 0.8409, 0.7533], ["O", 0.7267, 0.3149, 0.9602], ["O", 0.8789, 0.3196, 0.9145], ["O", 0.4783, 0.5009, 0.9608], ["O", 0.7846, 0.2961, 0.7403], ["O", 0.9386, 0.7278, 0.6208], ["O", 0.3178, 0.4766, 0.9157], ["Si", 0.1564, 0.6825, 0.7122], ["O", 0.476, 0.0152, 0.6278], ["Ge", 0.3363, 0.4092, 0.7401], ["Ge", 0.9136, 0.3523, 0.6456], ["O", 0.2749, 0.0007, 0.9204], ["O", 0.0014, 0.8255, 0.9194], ["O", 0.8485, 0.3381, 0.8596], ["O", 0.2143, 0.8152, 0.6303], ["O", 0.0715, 0.2282, 0.8285], ["O", 0.1165, 0.1862, 0.6724], ["Si", 0.9425, 0.3186, 0.8846], ["Si", 0.8654, 0.3168, 0.949], ["O", 0.3005, 0.987, 0.673], ["Ge", 0.1571, 0.3529, 0.6849], ["O", 0.1823, 0.7325, 0.9273], ["O", 0.3006, 0.2528, 0.7549], ["O", 0.1965, 0.3327, 0.9618], ["Si", 0.4198, 0.1286, 0.9329], ["Si", 0.4464, 0.5858, 0.8375], ["Ge", 0.3364, 0.7573, 0.9427], ["O", 0.2811, 0.1812, 0.8263], ["O", 0.2804, 0.0879, 0.624], ["O", 0.025, 0.8758, 0.6705], ["O", 0.2017, 0.364, 0.6237], ["O", 0.6599, 0.9086, 0.9674], ["O", 0.0754, 0.75, 0.7733], ["O", 0.6845, 0.0968, 0.698], ["O", 0.6034, 0.8305, 0.683], ["Si", 0.6921, 0.8407, 0.6544], ["Si", 0.8504, 0.4661, 0.7353], ["O", 0.5255, 0.0665, 0.9373], ["O", 0.0002, 0.4522, 0.9616], ["Si", 0.8852, 0.8127, 0.9421], ["O", 0.013, 0.5458, 0.7238], ["O", 0.0463, 0.533, 0.6319], ["O", 0.8338, 0.6812, 0.9621], ["Si", 0.2603, 0.4606, 0.8848], ["O", 0.1805, 0.062, 0.7128], ["Si", 0.2142, 0.8847, 0.7849], ["Si", 0.5761, 0.3928, 0.7081], ["Si", 0.9045, 0.7429, 0.6527], ["Ge", 0.7107, 0.4447, 0.6546], ["O", 0.3115, 0.6425, 0.6297], ["O", 0.1894, 0.6662, 0.6787], ["O", 0.3153, 0.6085, 0.9611], ["O", 0.7478, 0.0387, 0.9172], ["O", 0.9158, 0.1992, 0.6301], ["O", 0.3994, 0.1925, 0.9609], ["Si", 0.4913, 0.6469, 0.7814], ["Si", 0.1485, 0.8586, 0.9334], ["O", 0.3011, 0.0172, 0.8635], ["O", 0.8615, 0.1676, 0.9607], ["O", 0.0557, 0.0108, 0.8539], ["O", 0.5518, 0.0267, 0.8789], ["O", 0.7486, 0.2141, 0.8109], ["O", 0.5209, 0.0014, 0.743], ["Si", 0.8721, 0.9625, 0.7537], ["O", 0.7564, 0.7411, 0.6548], ["O", 0.4805, 0.2271, 0.9042], ["O", 0.2546, 0.3239, 0.8692], ["O", 0.8553, 0.7169, 0.8102], ["O", 0.8468, 0.8064, 0.757], ["O", 0.1873, 0.3735, 0.7207], ["O", 0.3651, 0.8584, 0.9723], ["O", 0.6452, 0.8667, 0.6252], ["Si", 0.1874, 0.6661, 0.6448], ["O", 0.5216, 0.2303, 0.7178], ["O", 0.8286, 0.0098, 0.8341], ["O", 0.7393, 0.4462, 0.8208], ["O", 0.3006, 0.7352, 0.7305], ["O", 0.76, 0.3201, 0.6628], ["O", 0.4736, 0.6975, 0.8127], ["O", 0.5699, 0.2321, 0.8471], ["Ge", 0.6272, 0.1594, 0.7258], ["O", 0.5924, 0.5852, 0.8442], ["Si", 0.7893, 0.9781, 0.9453], ["Si", 0.1593, 0.9381, 0.6916], ["Ge", 0.986, 0.108, 0.6477], ["O", 0.7711, 0.8378, 0.9265], ["O", 0.2447, 0.0093, 0.7637], ["Si", 0.2401, 0.2958, 0.8356], ["O", 0.9336, 0.9686, 0.9607], ["O", 0.8252, 0.9989, 0.6685], ["O", 0.3714, 0.5945, 0.8655], ["O", 0.3522, 0.5248, 0.766], ["O", 0.1276, 0.8113, 0.7126], ["O", 0.1797, 0.9153, 0.8161], ["O", 0.8655, 0.5948, 0.6669], ["O", 0.0093, 0.3621, 0.6767], ["Ge", 0.6889, 0.5736, 0.8165], ["Si", 0.1901, 0.0958, 0.7462], ["O", 0.5253, 0.7821, 0.7616], ["Si", 0.729, 0.3113, 0.8367], ["Si", 0.3323, 0.5006, 0.6373], ["O", 0.8386, 0.3436, 0.6108], ["O", 0.1326, 0.8839, 0.9659], ["O", 0.4821, 0.5455, 0.6254]]}, "structure_after_r2scan": {"lattice_angstrom": [[9.567, 5.524, 0.0], [-9.567, 5.524, 0.0], [0.0, 0.0, 47.729]], "sites_fractional": [["Ga", 0.9911, 0.4942, 0.5877], ["Ga", 0.1628, 0.833, 0.5859], ["Ga", 0.0006, 0.0053, 0.5864], ["Ga", 0.1752, 0.3402, 0.5855], ["Ga", 0.3351, 0.669, 0.5858], ["Ga", 0.3311, 0.1619, 0.588], ["Ga", 0.51, 0.5042, 0.5894], ["Ga", 0.6683, 0.8407, 0.5883], ["Ga", 0.5005, 0.005, 0.5892], ["Ga", 0.6799, 0.348, 0.5899], ["Ga", 0.8419, 0.6747, 0.5877], ["Ga", 0.8396, 0.1847, 0.5889], ["N", 0.1641, 0.6652, 0.5757], ["N", 0.3323, 0.9963, 0.5738], ["N", 0.1697, 0.1704, 0.5744], ["N", 0.3422, 0.5077, 0.5735], ["N", 0.4995, 0.8374, 0.5753], ["N", 0.4987, 0.3321, 0.5758], ["N", 0.6734, 0.675, 0.5759], ["N", 0.8332, 0.0095, 0.5752], ["N", 0.6643, 0.1691, 0.5753], ["N", 0.8388, 0.5122, 0.5724], ["N", 0.0055, 0.8436, 0.5726], ["N", 0.0098, 0.3389, 0.5732], ["Ga", 0.1654, 0.6657, 0.5335], ["Ga", 0.3338, 0.9998, 0.5332], ["Ga", 0.1673, 0.1669, 0.5334], ["Ga", 0.3349, 0.5008, 0.533], ["Ga", 0.5004, 0.8348, 0.5337], ["Ga", 0.5, 0.3331, 0.5345], ["Ga", 0.6677, 0.6676, 0.5342], ["Ga", 0.8331, 0.0019, 0.534], ["Ga", 0.6662, 0.1671, 0.5342], ["Ga", 0.8335, 0.5012, 0.5328], ["Ga", 0.0003, 0.8343, 0.5325], ["Ga", 0.0008, 0.3336, 0.533], ["N", 0.0, 0.5, 0.52], ["N", 0.1667, 0.8333, 0.52], ["N", 0.0, 0.0, 0.52], ["N", 0.1667, 0.3333, 0.52], ["N", 0.3333, 0.6667, 0.52], ["N", 0.3333, 0.1667, 0.52], ["N", 0.5, 0.5, 0.52], ["N", 0.6667, 0.8333, 0.52], ["N", 0.5, 0.0, 0.52], ["N", 0.6667, 0.3333, 0.52], ["N", 0.8333, 0.6667, 0.52], ["N", 0.8333, 0.1667, 0.52], ["Ga", 0.0, 0.5, 0.479], ["Ga", 0.1667, 0.8333, 0.479], ["Ga", 0.0, 0.0, 0.479], ["Ga", 0.1667, 0.3333, 0.479], ["Ga", 0.3333, 0.6667, 0.479], ["Ga", 0.3333, 0.1667, 0.479], ["Ga", 0.5, 0.5, 0.479], ["Ga", 0.6667, 0.8333, 0.479], ["Ga", 0.5, 0.0, 0.479], ["Ga", 0.6667, 0.3333, 0.479], ["Ga", 0.8333, 0.6667, 0.479], ["Ga", 0.8333, 0.1667, 0.479], ["N", 0.1667, 0.6667, 0.4656], ["N", 0.3333, 1.0, 0.4656], ["N", 0.1667, 0.1667, 0.4656], ["N", 0.3333, 0.5, 0.4656], ["N", 0.5, 0.8333, 0.4656], ["N", 0.5, 0.3333, 0.4656], ["N", 0.6667, 0.6667, 0.4656], ["N", 0.8333, 1.0, 0.4656], ["N", 0.6667, 0.1667, 0.4656], ["N", 0.8333, 0.5, 0.4656], ["N", 0.0, 0.8333, 0.4656], ["N", 1.0, 0.3333, 0.4656], ["Ga", 0.1667, 0.6667, 0.4246], ["Ga", 0.3333, 1.0, 0.4246], ["Ga", 0.1667, 0.1667, 0.4246], ["Ga", 0.3333, 0.5, 0.4246], ["Ga", 0.5, 0.8333, 0.4246], ["Ga", 0.5, 0.3333, 0.4246], ["Ga", 0.6667, 0.6667, 0.4246], ["Ga", 0.8333, 1.0, 0.4246], ["Ga", 0.6667, 0.1667, 0.4246], ["Ga", 0.8333, 0.5, 0.4246], ["Ga", 0.0, 0.8333, 0.4246], ["Ga", 1.0, 0.3333, 0.4246], ["N", 0.0, 0.5, 0.4112], ["N", 0.1667, 0.8333, 0.4112], ["N", 0.0, 0.0, 0.4112], ["N", 0.1667, 0.3333, 0.4112], ["N", 0.3333, 0.6667, 0.4112], ["N", 0.3333, 0.1667, 0.4112], ["N", 0.5, 0.5, 0.4112], ["N", 0.6667, 0.8333, 0.4112], ["N", 0.5, 0.0, 0.4112], ["N", 0.6667, 0.3333, 0.4112], ["N", 0.8333, 0.6667, 0.4112], ["N", 0.8333, 0.1667, 0.4112], ["Ga", 0.0, 0.5, 0.3702], ["Ga", 0.1667, 0.8333, 0.3702], ["Ga", 0.0, 0.0, 0.3702], ["Ga", 0.1667, 0.3333, 0.3702], ["Ga", 0.3333, 0.6667, 0.3702], ["Ga", 0.3333, 0.1667, 0.3702], ["Ga", 0.5, 0.5, 0.3702], ["Ga", 0.6667, 0.8333, 0.3702], ["Ga", 0.5, 0.0, 0.3702], ["Ga", 0.6667, 0.3333, 0.3702], ["Ga", 0.8333, 0.6667, 0.3702], ["Ga", 0.8333, 0.1667, 0.3702], ["N", 0.1667, 0.6667, 0.3568], ["N", 0.3333, 1.0, 0.3568], ["N", 0.1667, 0.1667, 0.3568], ["N", 0.3333, 0.5, 0.3568], ["N", 0.5, 0.8333, 0.3568], ["N", 0.5, 0.3333, 0.3568], ["N", 0.6667, 0.6667, 0.3568], ["N", 0.8333, 1.0, 0.3568], ["N", 0.6667, 0.1667, 0.3568], ["N", 0.8333, 0.5, 0.3568], ["N", 0.0, 0.8333, 0.3568], ["N", 1.0, 0.3333, 0.3568], ["H", 0.3333, 1.0, 0.3354], ["H", 0.1667, 0.1667, 0.3354], ["H", 0.3333, 0.5, 0.3354], ["H", 0.5, 0.8333, 0.3354], ["H", 0.6667, 0.6667, 0.3354], ["H", 0.6667, 0.1667, 0.3354], ["H", 0.8333, 0.5, 0.3354], ["H", 0.0, 0.8333, 0.3354], ["H", 1.0, 0.3333, 0.3354], ["Ga", 0.9971, 0.4926, 0.9996], ["Ga", 0.1681, 0.8357, 0.0003], ["Ga", 0.997, 0.9933, 0.0], ["Ga", 0.1638, 0.3271, 0.0001], ["Ga", 0.33, 0.6649, 0.0014], ["Ga", 0.3384, 0.1661, 0.9985], ["Ga", 0.4978, 0.498, 0.9987], ["Ga", 0.6644, 0.8342, 0.0021], ["Ga", 0.4901, 0.9809, 0.0004], ["Ga", 0.6688, 0.3267, 0.9976], ["Ga", 0.8321, 0.665, 0.0001], ["Ga", 0.8317, 0.1586, 0.0013], ["N", 0.1605, 0.6623, 0.0127], ["N", 0.3346, 0.0013, 0.0139], ["N", 0.1672, 0.1602, 0.0119], ["N", 0.3302, 0.4963, 0.0138], ["N", 0.4967, 0.8235, 0.0161], ["N", 0.5051, 0.3342, 0.012], ["N", 0.6636, 0.6647, 0.0127], ["N", 0.8356, 0.9977, 0.0149], ["N", 0.6602, 0.1546, 0.0122], ["N", 0.8314, 0.4964, 0.0125], ["N", 0.9967, 0.8298, 0.0145], ["N", 0.998, 0.3268, 0.0141], ["Ga", 0.1654, 0.6661, 0.054], ["Ga", 0.3336, 0.0008, 0.0543], ["Ga", 0.1669, 0.1654, 0.0536], ["Ga", 0.3334, 0.4997, 0.0543], ["Ga", 0.4996, 0.8324, 0.0557], ["Ga", 0.5013, 0.3338, 0.0533], ["Ga", 0.6659, 0.6661, 0.0539], ["Ga", 0.8342, 0.0001, 0.0551], ["Ga", 0.6652, 0.165, 0.0537], ["Ga", 0.8329, 0.4996, 0.0537], ["Ga", 0.9993, 0.833, 0.0545], ["Ga", 0.0003, 0.3328, 0.0545], ["N", 0.0, 0.5, 0.0678], ["N", 0.1667, 0.8333, 0.0678], ["N", 0.0, 0.0, 0.0678], ["N", 0.1667, 0.3333, 0.0678], ["N", 0.3333, 0.6667, 0.0678], ["N", 0.3333, 0.1667, 0.0678], ["N", 0.5, 0.5, 0.0678], ["N", 0.6667, 0.8333, 0.0678], ["N", 0.5, 0.0, 0.0678], ["N", 0.6667, 0.3333, 0.0678], ["N", 0.8333, 0.6667, 0.0678], ["N", 0.8333, 0.1667, 0.0678], ["Ga", 0.0, 0.5, 0.1088], ["Ga", 0.1667, 0.8333, 0.1088], ["Ga", 0.0, 0.0, 0.1088], ["Ga", 0.1667, 0.3333, 0.1088], ["Ga", 0.3333, 0.6667, 0.1088], ["Ga", 0.3333, 0.1667, 0.1088], ["Ga", 0.5, 0.5, 0.1088], ["Ga", 0.6667, 0.8333, 0.1088], ["Ga", 0.5, 0.0, 0.1088], ["Ga", 0.6667, 0.3333, 0.1088], ["Ga", 0.8333, 0.6667, 0.1088], ["Ga", 0.8333, 0.1667, 0.1088], ["N", 0.1667, 0.6667, 0.1222], ["N", 0.3333, 1.0, 0.1222], ["N", 0.1667, 0.1667, 0.1222], ["N", 0.3333, 0.5, 0.1222], ["N", 0.5, 0.8333, 0.1222], ["N", 0.5, 0.3333, 0.1222], ["N", 0.6667, 0.6667, 0.1222], ["N", 0.8333, 1.0, 0.1222], ["N", 0.6667, 0.1667, 0.1222], ["N", 0.8333, 0.5, 0.1222], ["N", 0.0, 0.8333, 0.1222], ["N", 1.0, 0.3333, 0.1222], ["Ga", 0.1667, 0.6667, 0.1632], ["Ga", 0.3333, 1.0, 0.1632], ["Ga", 0.1667, 0.1667, 0.1632], ["Ga", 0.3333, 0.5, 0.1632], ["Ga", 0.5, 0.8333, 0.1632], ["Ga", 0.5, 0.3333, 0.1632], ["Ga", 0.6667, 0.6667, 0.1632], ["Ga", 0.8333, 1.0, 0.1632], ["Ga", 0.6667, 0.1667, 0.1632], ["Ga", 0.8333, 0.5, 0.1632], ["Ga", 0.0, 0.8333, 0.1632], ["Ga", 1.0, 0.3333, 0.1632], ["N", 0.0, 0.5, 0.1767], ["N", 0.1667, 0.8333, 0.1767], ["N", 0.0, 0.0, 0.1767], ["N", 0.1667, 0.3333, 0.1767], ["N", 0.3333, 0.6667, 0.1767], ["N", 0.3333, 0.1667, 0.1767], ["N", 0.5, 0.5, 0.1767], ["N", 0.6667, 0.8333, 0.1767], ["N", 0.5, 0.0, 0.1767], ["N", 0.6667, 0.3333, 0.1767], ["N", 0.8333, 0.6667, 0.1767], ["N", 0.8333, 0.1667, 0.1767], ["Ga", 0.0, 0.5, 0.2177], ["Ga", 0.1667, 0.8333, 0.2177], ["Ga", 0.0, 0.0, 0.2177], ["Ga", 0.1667, 0.3333, 0.2177], ["Ga", 0.3333, 0.6667, 0.2177], ["Ga", 0.3333, 0.1667, 0.2177], ["Ga", 0.5, 0.5, 0.2177], ["Ga", 0.6667, 0.8333, 0.2177], ["Ga", 0.5, 0.0, 0.2177], ["Ga", 0.6667, 0.3333, 0.2177], ["Ga", 0.8333, 0.6667, 0.2177], ["Ga", 0.8333, 0.1667, 0.2177], ["N", 0.1667, 0.6667, 0.2311], ["N", 0.3333, 1.0, 0.2311], ["N", 0.1667, 0.1667, 0.2311], ["N", 0.3333, 0.5, 0.2311], ["N", 0.5, 0.8333, 0.2311], ["N", 0.5, 0.3333, 0.2311], ["N", 0.6667, 0.6667, 0.2311], ["N", 0.8333, 1.0, 0.2311], ["N", 0.6667, 0.1667, 0.2311], ["N", 0.8333, 0.5, 0.2311], ["N", 0.0, 0.8333, 0.2311], ["N", 1.0, 0.3333, 0.2311], ["H", 0.3333, 1.0, 0.2524], ["H", 0.1667, 0.1667, 0.2524], ["H", 0.3333, 0.5, 0.2524], ["H", 0.5, 0.8333, 0.2524], ["H", 0.6667, 0.6667, 0.2524], ["H", 0.6667, 0.1667, 0.2524], ["H", 0.8333, 0.5, 0.2524], ["H", 0.0, 0.8333, 0.2524], ["H", 1.0, 0.3333, 0.2524], ["O", 0.5951, 0.5865, 0.7844], ["O", 0.8334, 0.5391, 0.7652], ["O", 0.093, 0.4418, 0.8833], ["Si", 0.1869, 0.0301, 0.8401], ["Si", 0.319, 0.461, 0.9491], ["Ge", 0.5601, 0.9776, 0.9135], ["Si", 0.9476, 0.0838, 0.8551], ["O", 0.4531, 0.7969, 0.9169], ["O", 0.7482, 0.4911, 0.7156], ["O", 0.67, 0.4539, 0.6204], ["Si", 0.7288, 0.9844, 0.6982], ["Ge", 0.4651, 0.1332, 0.8755], ["O", 0.8048, 0.9763, 0.726], ["Ge", 0.831, 0.1155, 0.8103], ["O", 0.568, 0.4083, 0.675], ["O", 0.9832, 0.9929, 0.6251], ["O", 0.0443, 0.0789, 0.7553], ["Si", 0.3315, 0.9924, 0.6395], ["Ge", 0.8982, 0.709, 0.7772], ["O", 0.3173, 0.4865, 0.6712], ["O", 0.4979, 0.4716, 0.7221], ["O", 0.8173, 0.0367, 0.7789], ["O", 0.2959, 0.436, 0.8185], ["O", 0.9367, 0.1724, 0.8801], ["O", 0.3383, 0.8561, 0.7823], ["Si", 0.4214, 0.8509, 0.7542], ["O", 0.7152, 0.3117, 0.9608], ["O", 0.8648, 0.32, 0.9152], ["O", 0.469, 0.4965, 0.9605], ["O", 0.7897, 0.3047, 0.7413], ["O", 0.9359, 0.7314, 0.6215], ["O", 0.3058, 0.4585, 0.9146], ["Si", 0.1609, 0.6896, 0.7128], ["O", 0.4781, 0.0163, 0.6279], ["Ge", 0.3402, 0.4157, 0.7392], ["Ge", 0.9155, 0.3559, 0.6458], ["O", 0.2671, 0.0038, 0.9194], ["O", 0.996, 0.8284, 0.9195], ["O", 0.8394, 0.3368, 0.8604], ["O", 0.216, 0.8176, 0.6312], ["O", 0.0244, 0.2102, 0.8276], ["O", 0.1184, 0.1883, 0.6729], ["Si", 0.9301, 0.3182, 0.8858], ["Si", 0.8546, 0.3157, 0.9497], ["O", 0.3055, 0.9918, 0.6732], ["Ge", 0.1587, 0.3559, 0.6847], ["O", 0.1771, 0.7353, 0.9266], ["O", 0.3079, 0.2619, 0.755], ["O", 0.1872, 0.3267, 0.962], ["Si", 0.4104, 0.1298, 0.9331], ["Si", 0.4216, 0.5703, 0.8358], ["Ge", 0.3261, 0.751, 0.9427], ["O", 0.241, 0.1752, 0.8223], ["O", 0.285, 0.0923, 0.6244], ["O", 0.029, 0.8805, 0.6713], ["O", 0.2005, 0.3669, 0.6242], ["O", 0.6544, 0.9069, 0.9677], ["O", 0.0719, 0.7561, 0.7748], ["O", 0.6882, 0.1033, 0.6994], ["O", 0.6072, 0.8378, 0.6843], ["Si", 0.6958, 0.8454, 0.6558], ["Si", 0.8551, 0.4743, 0.7362], ["O", 0.5099, 0.0607, 0.9382], ["O", 0.9896, 0.451, 0.9621], ["Si", 0.8808, 0.8184, 0.9422], ["O", 0.0188, 0.5543, 0.7253], ["O", 0.0492, 0.5366, 0.633], ["O", 0.8284, 0.6868, 0.9622], ["Si", 0.2444, 0.4513, 0.8844], ["O", 0.1909, 0.0696, 0.7132], ["Si", 0.2123, 0.8898, 0.7859], ["Si", 0.5831, 0.4024, 0.7084], ["Si", 0.9068, 0.7473, 0.6536], ["Ge", 0.7155, 0.4503, 0.6547], ["O", 0.314, 0.6455, 0.6303], ["O", 0.194, 0.6706, 0.6796], ["O", 0.3016, 0.5985, 0.9595], ["O", 0.7345, 0.0403, 0.9178], ["O", 0.9149, 0.2003, 0.6309], ["O", 0.3858, 0.191, 0.9609], ["Si", 0.4901, 0.6519, 0.7806], ["Si", 0.1436, 0.8613, 0.9331], ["O", 0.2939, 0.0435, 0.8633], ["O", 0.8538, 0.1664, 0.9607], ["O", 0.0384, 0.0063, 0.8545], ["O", 0.5305, 0.0201, 0.8797], ["O", 0.7571, 0.2195, 0.8116], ["O", 0.523, 0.0124, 0.7446], ["Si", 0.8792, 0.9738, 0.755], ["O", 0.7593, 0.7452, 0.6577], ["O", 0.4779, 0.2318, 0.9049], ["O", 0.2214, 0.3115, 0.8664], ["O", 0.8408, 0.7115, 0.8114], ["O", 0.8504, 0.8166, 0.7588], ["O", 0.1888, 0.3754, 0.7205], ["O", 0.3597, 0.8456, 0.9733], ["O", 0.6506, 0.8682, 0.6262], ["Si", 0.1904, 0.6694, 0.6455], ["O", 0.5284, 0.2409, 0.7188], ["O", 0.7991, 0.9994, 0.838], ["O", 0.7325, 0.4424, 0.8202], ["O", 0.305, 0.7446, 0.7313], ["O", 0.7634, 0.3255, 0.6636], ["O", 0.4647, 0.6907, 0.8124], ["O", 0.5649, 0.229, 0.8467], ["Ge", 0.6324, 0.1684, 0.7268], ["O", 0.5562, 0.5479, 0.8415], ["Si", 0.7829, 0.9828, 0.9457], ["Si", 0.1651, 0.9445, 0.6918], ["Ge", 0.9887, 0.1121, 0.6479], ["O", 0.77, 0.8467, 0.9259], ["O", 0.2462, 0.0172, 0.7653], ["Si", 0.2018, 0.2888, 0.8329], ["O", 0.929, 0.9715, 0.961], ["O", 0.8305, 0.004, 0.67], ["O", 0.3565, 0.5829, 0.865], ["O", 0.353, 0.5334, 0.7644], ["O", 0.1323, 0.8184, 0.7131], ["O", 0.175, 0.9165, 0.8173], ["O", 0.8696, 0.5994, 0.6677], ["O", 0.0097, 0.3635, 0.6772], ["Ge", 0.6746, 0.563, 0.8156], ["Si", 0.1971, 0.1043, 0.7463], ["O", 0.5278, 0.7928, 0.7627], ["Si", 0.7243, 0.309, 0.8364], ["Si", 0.3333, 0.5029, 0.6374], ["O", 0.8411, 0.3471, 0.6113], ["O", 0.1324, 0.8848, 0.9658], ["O", 0.4823, 0.5444, 0.6256]]}, "definitions": "The barrier for holes is the channel's valence edge less the insulator's, and that for electrons is the insulator's conduction edge less the channel's. By our own rule, the glass's valence edge passes over one filled level for every 20 anions, which in oxides usually puts it 0.2 to 0.7 eV under the highest, and with nitrogen can put it further. Its conduction edge passes over up to as many empty levels that are spread over fewer than ten atoms.", "run_times": ["r²SCAN and HSE06 on the channel's crystal (4 atoms): 11 s on 16 vCPUs (Intel Xeon).", "melt, quench and vibrations of the glass with PET-MAD, 6 runs (120 atoms): 1,180 to 2,224 s each on 4 vCPUs (AMD EPYC, Intel Xeon).", "r²SCAN relaxation of the glass in the DFT code, 6 runs (120 atoms): 95 to 246 s each on 16 vCPUs (AMD EPYC, Intel Xeon).", "levels of the glass in the DFT code, once with HSE06 and twice with dielectric-dependent PBE0, 6 runs (120 atoms): 286 to 622 s each on 16 vCPUs (AMD EPYC).", "melt and quench of the insulator on the channel with PET-MAD, 10 runs (297 atoms): 707 to 2,420 s each on 16 vCPUs (AMD EPYC, Intel Xeon).", "r²SCAN relaxation of the stack in the DFT code, 10 runs (387 atoms): 380 to 1,516 s each on 16 vCPUs (AMD EPYC, Intel Xeon)."]}